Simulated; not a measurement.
{"formula": "Rh4InGa3", "space_group": "I4/mmm", "property": "relaxed structure and formation energy", "method": {"name": "r²SCAN", "program": "dft", "known_error": "On alloys and other crystals with few anions or none in our tests, it missed measured formation enthalpies by 0.05 eV per atom and volumes by 1.5% on average. Its competing phases and elements may have used any of our builds. Put on one zero, their energies agreed within 0.13 meV per atom in nine of ten, but about one magnetic run in fifty ended in another state."}, "notes": ["A learned potential took the relaxation's first steps, and DFT finished it. No distortion of lower symmetry was looked for, except any that an order of spins or orbitals brings, so the crystal may be unstable against one.", "The hull is built from a list of measured and predicted phases of these elements, in the same method. Most of those were relaxed by a learned potential and then loosely by DFT, which in a few left the potential's cell as it was.", "In our tests the cohesive energies of 22 transition metals missed by 0.4 eV per atom on average, and a compound carries its elements' errors in proportion.", "The states at the Fermi level are averaged over about 0.1 eV.", "A label such as Ga1 counts that element's sites, in the structure's order.", "The formation energy is relative to fcc Rh, tetragonal In and α-Ga.", "Our list of phases has no other structure of this formula, so none was compared."], "structure": {"cell": {"a": 4.231, "c": 12.787}, "sites": [["Rh", "8g", 0, 0.5, 0.1322], ["In", "2a", 0, 0, 0], ["Ga", "2b", 0, 0, 0.5], ["Ga", "4e", 0, 0, 0.2506]], "relaxed_in": "r²SCAN", "before_relaxation": {"source": "a calculated one from the Alexandria database", "space_group": "I4/mmm", "cell": {"a": 4.282, "c": 12.89}, "sites": [["Rh", "8g", 0, 0.5, 0.132], ["In", "2a", 0, 0, 0], ["Ga", "2b", 0, 0, 0.5], ["Ga", "4e", 0, 0, 0.2507]]}}, "values": {"formation_energy_eV_per_atom": -0.637, "energy_above_hull_meV_per_atom": 45, "cohesive_energy_eV_per_atom": 4.72, "band_gap_eV": 0.0, "states_at_fermi_level_per_eV_per_atom": 0.34, "unenhanced_sommerfeld_coefficient_mJ_per_K2_per_mol_of_atoms": 0.8, "density_g_per_cm3": 10.68, "volume_Å3_per_atom": 14.3, "magnetic_order": "none", "dimensions_of_bonding": 3, "is_polar": false, "nearest_neighbours_Å": {"Rh–Ga": 2.59, "Rh–In": 2.71}, "neighbours": {"Rh": "6 Ga (2 at 2.59, 2 at 2.60 and 2 at 2.71 Å), 2 In at 2.71 Å and 5 Rh (4 at 2.99 and 1 at 3.01 Å)", "In": "8 Rh at 2.71 Å and 4 Ga at 2.99 Å", "Ga1": "8 Rh at 2.71 Å and 4 In at 2.99 Å", "Ga2": "8 Rh (4 at 2.59 and 4 at 2.60 Å) and 4 Ga at 2.99 Å"}, "lowest_mixture_of_other_formulas": [{"formula": "Rh5InGa4", "space_group": "P4/mmm", "share_of_atoms": 0.938, "formation_energy_eV_per_atom": -0.693, "structure_is_from": "OQMD"}, {"formula": "RhIn", "space_group": "Pm-3m", "share_of_atoms": 0.062, "formation_energy_eV_per_atom": -0.515, "structure_is_from": "the Materials Project"}], "energy_above_that_mixture_meV_per_atom": 45}, "notes_on_the_results": {"notes": ["No lower state came from starting with parallel spins."]}, "run_times": {"relaxation_and_ground_state": ["The learned potential PET-MAD, first guess at the structure, which DFT may not use (8 atoms): 14 s on 4 vCPUs (Intel Xeon).", "r²SCAN single point, 5 runs (8 atoms): from 6 s (288 k-points, light settings) to 12 s (288 k-points, spin-polarised, light settings) on 4 vCPUs (AMD EPYC), summing to 47 s.", "r²SCAN relaxation (8 atoms, 400 k-points, 6 steps): 16 s on 4 vCPUs (AMD EPYC).", "r²SCAN relaxation (8 atoms, 800 k-points, 5 steps): 13 s on 16 vCPUs (AMD EPYC).", "r²SCAN single point with band energies (8 atoms, 400 k-points, bands at 184 k-points): 22 s on 4 vCPUs (AMD EPYC).", "Together these used 10 vCPU-minutes."]}}